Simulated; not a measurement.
{"formula": "CrIr3", "space_group": "Pm-3m", "property": "surface energy and work function", "of": {"face": "(1 0 0)", "terminations": ["CrIr, with 2 Ir at 1.90 Å beneath it as cut", "2 Ir, with CrIr at 1.90 Å beneath it as cut"]}, "method": {"name": "r²SCAN on a slab", "program": "dft", "known_error": "In our r²SCAN tests on four faces of Fe and Ni, work functions were 0.25 to 1.0 eV too low, and Fe's mean surface energy matched measurement; other magnets' are untested."}, "notes": ["The slab was started in the crystal's magnetic order, and no other was tried at the face.", "The surface stress is rough: in our test on one face of a metal, it went from 0.8 to 1.9 N/m with the mesh and the thickness.", "The moments are sizes, for each element's outermost atoms, however deep those lie. Each is within a sphere whose radius is about 0.4 of its atom's shortest bond, so a change in that bond at the face changes the value by that alone.", "The cut breaks 27.6 Cr–Ir (2.69 Å) and 27.6 Ir–Ir (2.69 Å) bonds per nm², for the two new faces together.", "The slab's two sides differ, so its energy and stress are their means, and any pair of numbers is in the order of the terminations.", "The slab is bare and stoichiometric. A learned potential (PET-OMat) chose its cut and starting positions, from which r²SCAN relaxed it, with its middle held. A reconstruction may have been missed, and no other thickness was tried.", "The values leave out spin–orbit coupling.", "The remaining notes are on the crystal's structure and ground state.", "r²SCAN can give a metal moments that are too large, or that the real one lacks, and can choose the wrong order."], "structure": {"cell": {"a": 3.806}, "sites": [["Cr", "1a", 0, 0, 0], ["Ir", "3c", 0, 0.5, 0.5]], "relaxed_in": "r²SCAN", "starting_structure": "a calculated one from the Materials Project", "slab": {"atoms": 12, "thickness_A": 11.4, "surface_cell": {"a": 3.81, "b": 3.81, "gamma": 90.0}}}, "values": {"mean_surface_energy_J_per_m2": 3.24, "work_function_eV": [5.02, 5.34], "mean_tensile_surface_stress_averaged_over_directions_N_per_m": 2.2, "outer_atoms_move_out_from_slab_middle_A": [{"Cr": -0.06, "Ir": -0.05}, {"Ir": -0.08}], "moment_within_spheres_of_topmost_atoms_μB": [{"Cr": 3.09, "Ir": 0.46}, {"Cr": 2.35, "Ir": 0.32}], "their_moment_within_spheres_in_the_crystal_μB": [{"Cr": 2.33, "Ir": 0.34}, {"Cr": 2.33, "Ir": 0.34}]}, "ground_state": {"method": "r²SCAN", "program": "dft", "energy_above_hull_meV_per_atom": 0, "magnetic_order": "ferromagnetic"}, "run_times": {"this_property": ["The learned potential PET-OMat, first guess at the structure, which DFT may not use (4 atoms): 10 s on 4 vCPUs (Intel Xeon).", "The learned potential PET-OMat, screening and relaxations of candidate slabs, 3 runs (at most 96 atoms): from 17 s (1 face) to 66 s (8 faces) on 16 vCPUs (AMD EPYC), summing to 1.8 min.", "r²SCAN relaxation in a fixed cell, 5 runs (spin-polarised, cell with vacuum): from 55 s (12 atoms, 100 k-points, 5 steps) to 12 min (32 atoms, 35 k-points, 6 steps) on 16 vCPUs (AMD EPYC), summing to 20 min.", "r²SCAN single point, 6 runs (spin-polarised): from 65 s (20 atoms, 121 k-points, cell with vacuum) to 6.0 min (32 atoms, 88 k-points, cell with vacuum) on 16 vCPUs, summing to 20 min.", "r²SCAN single point, 3 runs (4 atoms, spin-polarised): from 51 s (4,050 k-points) to 3.3 min (4,125 k-points) on 4 vCPUs, summing to 7.1 min.", "Together these used 12 vCPU-hours.", "These runs were for 5 cuts of its faces together."]}}